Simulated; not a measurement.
{"formula": "Ta4GaSi", "space_group": "P4/mcc", "property": "orbital make-up of the electronic states", "method": {"name": "r²SCAN, with Löwdin's projections of the states", "program": "our DFT code", "known_error": "In our tests on 61 crystals, our DFT code and VASP agreed within 0.05 eV on a centre and 1 point on a share nine times in ten, but another choice of orbitals often changes a share by 10 to 60% of itself, and typically moves a centre by 0.1 eV, or by 0.3 for an early metal's d and 0.7 for a metal's p."}, "notes": ["Our DFT code projects the states on free atoms' orbitals, made orthogonal by Löwdin's method, and our own script averages over energy, so counts and shares are approximate.", "A shell's centre is the mean energy of the middle 80% of its filled states, over all its element's atoms, and its marks are the means around their 10% and 90% points. Its count includes its share of the bonds, so a formally empty shell has one too.", "Energies are from the Fermi level, and states are counted down to −17 eV. A shell may have gaps between its marks, so its centre is a mean and needn't be a level. Weight in a distant band can pull a mark far out, and the centre too.", "Densities of states are of both spins, and are converged to about 5%, except beside narrow peaks and in dips. Those at the Fermi level are averaged over about 0.1 eV, so beside a steep edge they take in its tail.", "The rest of the states lies in shells that aren't named, such as most elements' outer s, or in no orbital, as between the atoms. Most metals' empty p shells aren't projected on, so their neighbours' counts and shares take in part of that weight.", "These states are calculated without spin–orbit coupling, which would split Ta 5d."], "values": {"filled_shells": {"Ta 5d": {"electrons_per_atom": 4.0, "centre_eV": -2.37, "lower_mark_eV": -5.5, "upper_mark_eV": -0.6}, "Ga 4s": {"electrons_per_atom": 1.0, "centre_eV": -7.71, "lower_mark_eV": -9.8, "upper_mark_eV": -3.2}, "Ga 4p": {"electrons_per_atom": 2.5, "centre_eV": -3.61, "lower_mark_eV": -7.6, "upper_mark_eV": -1.5}, "Si 3p": {"electrons_per_atom": 2.9, "centre_eV": -4.48, "lower_mark_eV": -8.1, "upper_mark_eV": -2.1}}, "states_at_the_fermi_level_per_eV_per_atom": 0.54, "mean_states_per_eV_per_atom_in_ranges_from_the_fermi_level": {"−1.5 to 0 eV": 0.52, "−0.3 to 0 eV": 0.56, "0 to 0.3 eV": 0.5, "0 to 1.5 eV": 0.55}, "shares_at_the_fermi_level_percent": {"Ta 5d": 84, "Ga 4p": 2, "Si 3p": 2, "the rest": 12}, "states_at_the_fermi_level_per_eV_per_atom_of_its_element": {"Ta 5d": 0.67, "Ga 4s": 0.011, "Ga 4p": 0.078, "Si 3p": 0.058}}, "structure": {"cell": {"a": 6.221, "c": 5.08}, "sites": [["Ta", "8m", 0.1664, 0.3461, 0], ["Ga", "2a", 0, 0, 0.25], ["Si", "2c", 0.5, 0.5, 0.25]], "relaxed_in": "r²SCAN", "starting_structure": "a calculated one, made by putting other elements into a structure from the Materials Project or the Crystallography Open Database and relaxing it with the learned potential PET-OMat"}, "ground_state": {"method": "r²SCAN", "program": "our DFT code", "energy_above_hull_meV_per_atom": 10, "magnetic_order": "none"}, "notes_on_the_results": {"notes": ["Within 1.5 eV of the Fermi level the density of states, per eV and atom and averaged over about 0.1 eV, is highest (0.82) at the lower end of that range. Within 1.5 eV of the Fermi level it is lowest (0.35) at −0.85 eV."]}, "run_times": {"this_property": ["Our DFT code, r²SCAN single point with density of states (12 atoms, 252 k-points, 1,573-point k-mesh for the density of states): 19 s on 16 vCPUs (AMD EPYC)."]}}